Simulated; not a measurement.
{"formula": "CsRbCeF6", "space_group": "P-31c", "property": "spin–orbit splittings at the band edges", "method": {"name": "r²SCAN with spin–orbit coupling", "program": "dft", "known_error": "In our tests on 11 semiconductors with no atom heavier than tellurium, r²SCAN's split-off energies were typically 5% under the measured ones (in Carrier and Wei, arXiv:cond-mat/0403409), while its gaps are usually too narrow, and its spin splittings have had only one test against measurement (Sakano et al., arXiv:1205.3005)."}, "notes": ["The bands, and so the gap, were made self-consistent with spin–orbit coupling, with no atom moved.", "The crystal has an inversion, which with time reversal keeps every level twofold, so no band's spins are split.", "The remaining notes are on the crystal's structure and ground state.", "The gap of a halide in r²SCAN is typically 25 to 35% too narrow, by our tests."], "structure": {"cell": {"a": 6.956, "c": 10.594}, "sites": [["Cs", "2b", 0, 0, 0], ["Rb", "2c", "1/3", "2/3", 0.25], ["Ce", "2d", "2/3", "1/3", 0.25], ["F", "12i", 0.0674, 0.4065, 0.6404]], "relaxed_in": "r²SCAN", "starting_structure": "a calculated one from the Alexandria database"}, "values": {"r²SCAN_gap_without_the_coupling_eV": 3.54, "r²SCAN_gap_with_the_coupling_eV": 3.36, "valence_top_at": "Γ", "conduction_bottom_at": "M", "valence_spin_splitting_meV": 0, "valence_spin_splitting_coefficient_α_eV_Å": 0, "conduction_spin_splitting_meV": 0, "conduction_spin_splitting_coefficient_α_eV_Å": 0}, "ground_state": {"method": "r²SCAN", "program": "dft", "energy_above_hull_meV_per_atom": 58, "magnetic_order": "none"}, "notes_on_the_results": {"notes": ["Without the coupling, neither edge is a threefold level that lies clear of the other bands, so no split-off energy is given."]}, "run_times": {"this_property": ["r²SCAN+SOC single point with band energies (18 atoms, 24 k-points, with a search for the band edges over many further k-points): 23 s on 16 vCPUs (Intel Xeon)."]}}